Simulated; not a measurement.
{"step": "Hacac* → acac* + H*", "abbreviations": {"Hacac": "acetylacetone (enol), C5H8O2", "acac": "acetylacetonate, C5H7O2"}, "face": "η₂-CuAl(001)", "about": "Part of a network of reactions for the thermal atomic layer deposition of CuAl on itself. The slab was cut from the crystal at rev-vdW-DF2's lattice (a = 12.064, b = 4.085, c = 6.914 Å), and is 11.3 Å thick, with its lowest 70% of atoms held and Al and Cu outermost. That cell is monoclinic, with β = 124.9°. In rev-vdW-DF2 it had the lowest surface energy of 43 endings of 6 low-index faces that aren't polar, each in its smallest cell, at chemical potentials midway between those of the film's equilibria with its two neighbouring solids. In rev-vdW-DF2's tests of this slab with Cl, CO and an adatom, a finer k-mesh than the energies' moved an energy of adsorption by up to 0.02 eV (1.6%), a wider cell (where the site was the same) by 0.01 eV (1.1%), and more held layers by 0.05 eV (3.6%), where the percentages are of those energies' mean size. The film is taken to be this form of the crystal, though it may grow in another, or be amorphous.", "method": "Plane-wave PAW DFT in our DFT code. rev-vdW-DF2 made the structures and vibrations, from starts that learned potentials proposed, and r²SCAN+rVV10, optB88-vdW and RPBE are single points on those structures. optB88-vdW is close kin to rev-vdW-DF2, so their agreement shows little, and RPBE has no dispersion, so it binds large fragments too weakly. A star marks what is adsorbed. Each fragment is alone in its cell on a clean face, where a film that grows is crowded and rough. Energies are electronic, with no zero-point energy unless they say so. The slab is Al60Cu55, with its lowest 80 atoms held, in a cell of 1.23 nm² by 27.5 Å, with a dipole correction. Its k-mesh is 2×2 shifted for structures and 3×3 shifted for energies, which are extrapolated from a Gaussian smearing of 0.2 eV. Each energy had a search for lower electronic states. rev-vdW-DF2's also tested for a magnet, and the other methods have spin only where it found one. Wavenumbers are with the slab held still, so by the reduced mass the stretch of a bond to one of its atoms is too low, by up to about half where that atom is much the lighter. Reactants and products are each at their lowest found, and apart, from runs that aren't among those timed here. Free molecules and solids were relaxed in rev-vdW-DF2 too, in cells and meshes of their own, and each method has one cutoff for them and the slab. Atoms count as bonded within 1.22 times the sum of their covalent radii plus 0.1 Å, and hollows of different stacking aren't told apart.", "search": "The learned potential PET-MAD began 18 scans and 40 guesses with the bonds half made, and refined the lowest, which it also tried at 24 other places. Another learned potential climbed from 32 copies of the lowest tops. DFT tried 4 of the lowest paths, and a lower one may exist. Moves between sites and conformers are taken to be faster than the step. One calculator jumped between all these structures, which is the likely cause of any warning on its trajectory's energy.", "known_errors": ["Against 15 barriers of small molecules on Ru, Rh, Ir and NiAl, derived from measurements (three are those of functionals that match molecular beams, one of them RPBE), the mean absolute error was 0.41 eV (46% of the mean size) in rev-vdW-DF2, 0.50 (55%) in r²SCAN+rVV10, 0.35 (39%) in optB88-vdW and 0.16 (18%) in RPBE. On average rev-vdW-DF2 put the 7 from the gas 0.56 eV (77%) too low, the 5 splittings on the surface 0.29 eV (31%) too low and the 3 recombinations 0.28 eV (22%) too high. In rev-vdW-DF2, 29 differences between them of over 0.2 eV (0.87 on average) were 58% off, and 86% had the right sign. So rev-vdW-DF2 missed our pass mark (0.2 eV and 25%, with differences under 50% off and 85% right in sign). RPBE met it. Trends between faces are barely tested. No measured case had a halogen, a precursor or a large ligand, or was on Mo or a silicide.", "A random 162 steps were searched again on PET-MAD alone, about three times as hard and from another seed. In rev-vdW-DF2 its top was over 0.1 eV lower (about 14% of a typical barrier) in 24, and that much higher in 11. Only 10 of the lower ones were converged saddles that lead to the products, and those were at most 0.5 eV lower.", "As a test of the program alone, VASP made r²SCAN+rVV10 single points on the same structures for 1099 steps of smaller fragments without spin. Its barriers differed from our DFT code's by a mean 0.004 eV (0.6% of their mean size), and by at most 0.03."], "outcome": "The top is a saddle that was converged on DFT's forces, with a negative curvature along its mode. DFT relaxations from its two sides gave the structures before and after it. Those could stop at 0.05 eV/Å, so either may be a shelf and no true minimum.", "top_above_the_reactants_eV": {"rev-vdW-DF2": 0.79, "r²SCAN+rVV10": 0.9, "optB88-vdW": 0.75, "RPBE": 0.95, "range": "0.20 eV, 24% of their mean size (0.15 eV without RPBE)"}, "top_above_the_free_molecule_eV": {"rev-vdW-DF2": -1.6, "r²SCAN+rVV10": -1.66, "optB88-vdW": -1.86, "RPBE": -0.09, "range": "1.77 eV, 136% of their mean size (0.26 eV without RPBE)", "signs": "agree"}, "reaction_energy_eV": {"rev-vdW-DF2": -0.18, "r²SCAN+rVV10": -0.2, "optB88-vdW": -0.28, "RPBE": -0.51, "range": "0.33 eV, 113% of their mean size (0.10 eV without RPBE)", "signs": "agree"}, "rates": {"about": "By transition-state theory, at kT/h over the highest in free energy of the top and the two sides, with no tunnelling, diffusion or count of equivalent paths. Where two fragments meet, a constant is per site, and is to be multiplied by both coverages. The adsorbate's atoms vibrate harmonically on a rigid slab, with imaginary modes and those under 50 cm⁻¹ raised to that, which understates the entropy of what is loosely bound.", "°C": [200, 300, 400], "forward": {"rev-vdW-DF2_zero_point_change_to_the_top_eV": -0.2, "rev-vdW-DF2_prefactor_over_the_top_at_300_°C_per_s": "6.7e+12", "log10_rate_constant_per_s": {"rev-vdW-DF2": [6.4, 7.6, 8.4], "r²SCAN+rVV10": [5.2, 6.6, 7.6], "optB88-vdW": [6.8, 8.0, 8.8], "RPBE": [4.7, 6.2, 7.2], "range": [2.1, 1.8, 1.6], "range_without_RPBE": [1.6, 1.4, 1.2]}}, "backward": {"rev-vdW-DF2_zero_point_change_to_the_top_eV": -0.08, "rev-vdW-DF2_prefactor_over_the_top_at_300_°C_per_s": "6.8e+10", "log10_rate_constant_per_s": {"rev-vdW-DF2": [1.3, 2.9, 4.1], "r²SCAN+rVV10": [-0.1, 1.8, 3.1], "optB88-vdW": [0.7, 2.4, 3.7], "RPBE": [-3.9, -1.3, 0.5], "range": [5.2, 4.2, 3.6], "range_without_RPBE": [1.4, 1.1, 1.0]}}, "from_the_gas": {"about": "Of an ideal gas that is trapped at every collision, and then either leaves or takes this step, on 15 sites a nm².", "collisions_per_site_and_s_at_10_Pa": [8100.0, 7300.0, 6800.0], "log10_chance_per_collision": {"rev-vdW-DF2": [0.0, 0.0, 0.0], "r²SCAN+rVV10": [0.0, 0.0, 0.0], "optB88-vdW": [0.0, 0.0, 0.0], "RPBE": [-4.2, -4.6, -4.8], "range": [4.2, 4.6, 4.8], "range_without_RPBE": [0.0, 0.0, 0.0]}}}, "in_rev-vdW-DF2": {"apart": {"Hacac*": "O to 1 Al (×2); C to 1 Al", "acac*": "O to 1 Al (×2)", "H*": "H to 1 Al"}, "along_the_path": {"before": {"eV_against_the_top_on_the_structures_mesh": -0.39, "parting_O14–H15_Å": 1.0, "bonded": "O to 2 Al; C to 1 Al; O to 1 Al"}, "top": {"eV_against_the_top_on_the_structures_mesh": 0.0, "parting_O14–H15_Å": 1.41, "bonded": "O to 2 Al; C to 1 Al; O to 1 Al; H to 1 Cu"}, "after": {"eV_against_the_top_on_the_structures_mesh": -0.29, "parting_O14–H15_Å": 2.23, "bonded": "O to 2 Al; C to 1 Al; O to 1 Al; H to 1 Al and 2 Cu"}}, "at_the_top": {"bonds_to_the_slab_Å": {"O6–Al(s)": [1.91, 1.92], "C9–Al(s)": [2.1], "O14–Al(s)": [1.81], "H15–Cu(s)": [1.78]}, "own_bonds_Å": {"C1–C5": 1.49, "C5–O6": 1.41, "C5–C7": 1.35, "C7–C9": 1.49, "C9–C10": 1.52, "C9–O14": 1.47}, "bader_charge_e": -2.22, "bader_charges_e": {"C1": 0.04, "C5": 0.39, "O6": -1.45, "C7": -0.03, "C9": -0.1, "C10": 0.03, "O14": -1.21}, "work_function_eV": {"clean": 4.09, "with_it": 3.86}, "d_band_centre_of_the_bonded_atoms_when_clean_eV": -3.45, "largest_move_of_a_slab_atom_Å": 1.23, "wavenumbers_cm-1": "1029i 88 97 162 182 196 227 235 242 266 280 336 401 420 509 538 584 659 664 774 808 851 906 923 1004 1010 1023 1051 1143 1165 1277 1346 1364 1412 1414 1427 1429 1634 2907 2908 2960 2962 2997 3035 3063", "structure_Å": "C1 0.00 0.00 3.48; H2 -0.76 -0.26 4.23; H3 0.22 -0.90 2.88; H4 0.93 0.27 4.00; C5 -0.46 1.13 2.62; O6 0.46 1.45 1.61; C7 -1.62 1.80 2.76; H8 -2.29 1.45 3.56; C9 -2.09 3.00 2.01; C10 -2.99 3.87 2.87; H11 -2.44 4.25 3.75; H12 -3.36 4.74 2.31; H13 -3.87 3.30 3.21; O14 -0.94 3.82 1.62; H15 -1.34 4.66 0.58; Al(s) 0.42 3.11 0.65; Al(s) 0.37 0.25 0.12; Al(s) -3.04 2.32 0.26; Cu(s) -0.90 6.25 -0.10"}}, "notes": ["No barrier was sought between the gas and its adsorbed state."], "notes_on_the_results": {"doubts": ["The top moves an atom of the slab by 1.23 Å, so it doesn't simply lie on the face as that was cut."]}, "run_times": ["a search for a fragment's poses with the learned potential PET-MAD (130 atoms): 1,717 s on 16 vCPUs (AMD EPYC).", "a search for a step's saddles with the learned potential PET-MAD (130 atoms): 1,967 s on 16 vCPUs (AMD EPYC).", "rev-vdW-DF2 search for a saddle and its ends in our DFT code, with the learned potential PET-MAD choosing the steps, 2 runs (130 atoms): 862 to 1,586 s each on 16 vCPUs (AMD EPYC, Intel Xeon).", "rev-vdW-DF2 relaxation of a slab in our DFT code (115 atoms): 109 s on 16 vCPUs (Intel Xeon).", "rev-vdW-DF2 single point on a slab in our DFT code, with a search for lower electronic states, 3 runs (115 to 130 atoms): 61 to 1,189 s each on 16 vCPUs (Intel Xeon).", "r²SCAN+rVV10 single point on a slab in our DFT code, with a search for lower electronic states, 2 runs (115 to 130 atoms): 171 to 352 s each on 16 vCPUs (AMD EPYC, Intel Xeon).", "optB88-vdW single point on a slab in our DFT code, with a search for lower electronic states, 2 runs (115 to 130 atoms): 171 to 266 s each on 16 vCPUs (Intel Xeon).", "RPBE single point on a slab in our DFT code, with a search for lower electronic states, 2 runs (115 to 130 atoms): 43 to 109 s each on 16 vCPUs (AMD EPYC, Intel Xeon).", "searches for saddles and their ends with a learned potential, and not DFT (130 atoms): 18 s on one shared H100.", "rev-vdW-DF2 force constants of an adsorbate by finite differences in our DFT code, 3 runs (130 atoms): 927 to 2,000 s each on 16 vCPUs (Intel Xeon)."]}